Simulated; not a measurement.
{"formula": "PdPt4Au", "space_group": "P4/mmm", "property": "magnetic ground state among collinear orders", "method": {"name": "r²SCAN", "program": "dft", "known_error": "On metals with no moment on V to Ni or in an f shell in our tests, it told rightly whether a magnet has a net moment or is an antiferromagnet in 4 of 7, gave moments to 7 of 18 that have no magnetic order, and made weak magnets' moments several times too large. Its competing phases and elements may have used any of our builds. Put on one zero, their energies agreed within 0.13 meV per atom in nine of ten, but about one magnetic run in fifty ended in another state."}, "notes": ["The moments are spins alone, and a site's is that within a sphere whose radius is about 0.4 of its atom's shortest bond.", "A label such as Pt1 counts that element's sites, in the structure's order.", "The values leave out spin–orbit coupling."], "caution": "Some of these results are doubtful; see the notes after them.", "structure": {"cell": {"a": 2.791, "c": 11.997}, "sites": [["Pd", "1a", 0, 0, 0], ["Pt", "2g", 0, 0, 0.3249], ["Pt", "2h", 0.5, 0.5, 0.1616], ["Au", "1d", 0.5, 0.5, 0.5]], "relaxed_in": "r²SCAN", "starting_structure": "a calculated one from the Alexandria database"}, "values": {"magnetic_order": "ferromagnetic", "kind_of_order_is_decided_in_this_method": false, "net_moment_μB_per_formula_unit": 1.13, "magnetisation_T": 0.14, "site_moments_μB": {"Pd": 0.28, "Pt1": 0.15, "Pt2": 0.28}, "spin_polarisation_at_fermi_level_percent": -13}, "ground_state": {"method": "r²SCAN", "program": "dft", "energy_above_hull_meV_per_atom": 56}, "notes_on_the_results": {"notes": ["The polarisation is averaged over about 0.1 eV, and is negative since it favours the minority spin.", "The magnetic order is undecided, since the lowest states are too close to rank with confidence. One of them has no moments, and the values are for another. DFT often gives a metal weak moments that the real one lacks, so this one's may not be real.", "This is the lowest state found from 15 collinear starts. With the two compared states relaxed and with the full k-points, the best other state, which has no moments, lies 1.3 meV per Pd or Pt atom higher.", "Its states at the Fermi level have no value with spin–orbit coupling, since the ground state and the further runs with it and without it don't all have the same net moment, which may or may not be the coupling's doing."]}}